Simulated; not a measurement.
{"formula": "NdB4", "space_group": "P4/mbm", "property": "relaxed structure and ground state", "method": {"name": "r²SCAN", "program": "VASP 6.6.1", "in_general": "The crystal is relaxed with density functional theory in VASP, a plane-wave PAW code, using r²SCAN, a meta-GGA functional, with spin. DFT starts from a learned potential's guess (PET-MAD or PET-OMat) where that lies near the starting structure, and from the starting structure too where the guess goes far. A few collinear magnetic orders are tried wherever a moment survives, and the relaxation keeps the starting symmetry unless such an order lowers it. All this is at 0 K, for perfectly ordered crystals, without zero-point energy, spin–orbit coupling, a Hubbard U or long-range dispersion forces. VASP gives the energies, forces and stresses, and our own optimiser moves the atoms and the cell, with the stress corrected for the finite cutoff.", "caveats": ["Holding 4f in the core leaves false steps in formation energy. Beyond La's own error against measurement, our sesquioxides in plain r²SCAN are bound too weakly by 0.4 eV for each Pr, 0.2 for Nd and 0.1 for Sm, Gd or Lu, and too strongly by 0.1 for Tb to Er and 0.25 for Tm.", "The steps are smaller in halides and alloys. The energy above competing phases mostly cancels these steps. A frozen 4f shell overstates the lanthanides' contraction. In our r²SCAN tests against measured cells, insulators' volumes were typically 2% too large with Pr or Nd and 1 to 2% too small with Dy to Tm, against 0.5% too large with Y, La or Lu.", "Our PAW files hold the 4f electrons of Nd in the core, as those of a trivalent ion, so its 4f moments and levels are left out unless a method treats that shell by name."]}, "notes": ["Nd is calculated as trivalent, with its 4f electrons held in the core, so their moment and levels are left out.", "Holding 4f in the core leaves false steps in formation energy. Beyond La's own error against measurement, our sesquioxides in plain r²SCAN are bound too weakly by 0.4 eV for each Pr, 0.2 for Nd and 0.1 for Sm, Gd or Lu, and too strongly by 0.1 for Tb to Er and 0.25 for Tm. The steps are smaller in halides and alloys. The energy above competing phases mostly cancels these steps. A frozen 4f shell overstates the lanthanides' contraction. In our r²SCAN tests against measured cells, insulators' volumes were typically 2% too large with Pr or Nd and 1 to 2% too small with Dy to Tm, against 0.5% too large with Y, La or Lu."], "values": {"volume_Å3_per_atom": 10.79, "density_g_per_cm3": 5.77, "formation_energy_eV_per_atom": -0.636, "band_gap_eV": 0.0, "magnetic_order_without_4f_moments": "none"}, "structure": {"cell": {"a": 7.239, "c": 4.118}, "sites": [["Nd", "4g", 0.1826, 0.6826, 0], ["B", "4e", 0, 0, 0.2049], ["B", "4h", 0.4116, 0.9116, 0.5], ["B", "8j", 0.0389, 0.1738, 0.5]], "relaxed_in": "r²SCAN", "starting_structure": "a measured one from the Crystallography Open Database", "before_relaxation": {"space_group": "P4/mbm", "cell": {"a": 7.178, "c": 4.1}, "sites": [["Nd", "4g", 0.1831, 0.6831, 0], ["B", "4e", 0, 0, 0.2053], ["B", "4h", 0.4114, 0.9114, 0.5], ["B", "8j", 0.0392, 0.1749, 0.5]]}}, "measured": ["Measured at an unlisted temperature: a = 7.178 Å and c = 4.100 Å (Journal of Alloys and Compounds 316, 4, 2001; COD 1511491). The relaxed volume is 2.1% larger. In the measured cell, the relaxed fractional coordinates put every atom within 0.01 Å of its measured place."], "notes_on_the_results": {"notes": ["Relaxed NdB₄: space group P4/mbm, 20 atoms in the primitive cell, 10.79 Å³ per atom, 5.77 g/cm³", "Neighbours: Nd has 18 B at 2.78 to 3.12 Å and 5 Nd (1 at 3.74 and 4 at 3.75 Å). B1 has 5 B (1 at 1.69 and 4 at 1.77 Å) and 4 Nd at 2.78 Å. B2 has 3 B (2 at 1.76 and 1 at 1.81 Å) and 6 Nd (4 at 2.92 and 2 at 3.12 Å). B3 has 5 B (1 at 1.76, 2 at 1.77 and 2 at 1.82 Å) and 4 Nd (2 at 2.81 and 2 at 2.88 Å).", "Formation energy: −0.636 eV per atom, from double hcp Nd (space group P6_3/mmc) and α-rhombohedral B (space group R-3m).", "Magnetism: no moments survive from a start with parallel spins. Nd's 4f moment is left out, since its 4f electrons are held in the core.", "Band gap (r²SCAN): none, so it is a metal. Its electrons could fill whole bands, but these overlap the next by at least 0.79 eV. The density of states at the Fermi level, averaged over about 0.1 eV, is 0.09 per eV per atom."]}, "run_times": {"this_calculation": ["The learned potential PET-OMat, first guess at the structure, which DFT may not use (20 atoms): 8 s on 4 vCPUs (AMD EPYC).", "VASP, r²SCAN single point, 2 runs (20 atoms): 63 s (24 k-points, spin-polarised, light settings) and 2.3 min (216 k-points) on 4 vCPUs (AMD EPYC).", "The learned potential PET-OMat, finite-difference Hessian to precondition DFT's relaxation (20 atoms): 10 s on 4 vCPUs (Intel Xeon).", "VASP, r²SCAN relaxation (20 atoms, 90 k-points, 3 steps): 2.1 min on 16 vCPUs (AMD EPYC).", "VASP, r²SCAN single point with band energies (20 atoms, 192 k-points, bands at 77 k-points): 2.2 min on 16 vCPUs (AMD EPYC).", "Together these used 83 vCPU-minutes."]}}